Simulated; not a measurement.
{"formula": "YF3", "space_group": "P6_3/mmc", "property": "relaxed structure and formation energy", "method": {"name": "r²SCAN", "program": "dft", "known_error": "On oxides and halides in our tests, it missed measured formation enthalpies by 0.07 eV per atom and volumes by 1% on average. Its competing phases and elements may have used any of our builds. Put on one zero, their energies agreed within 0.13 meV per atom in nine of ten, but about one magnetic run in fifty ended in another state."}, "notes": ["A learned potential took the relaxation's first steps, and DFT finished it. No distortion of lower symmetry was looked for, except any that an order of spins or orbitals brings, so the crystal may be unstable against one.", "The hull is built from a list of measured and predicted phases of these elements, in the same method. Most of those were relaxed by a learned potential and then loosely by DFT, which in a few left the potential's cell as it was.", "In our tests the cohesive energies of 22 transition metals missed by 0.4 eV per atom on average, and a compound carries its elements' errors in proportion.", "A label such as F1 counts that element's sites, in the structure's order.", "The formation energy is relative to hcp Y (ferromagnetic in r²SCAN, unlike the real metal; the moments lower that metal by about 40 meV per Y atom) and F₂ molecules.", "The gap of a halide in r²SCAN is typically 25 to 35% too narrow, by our tests."], "caution": "Some of these results are doubtful; see the notes after them.", "structure": {"cell": {"a": 3.921, "c": 6.934}, "sites": [["Y", "2c", "1/3", "2/3", 0.25], ["F", "2b", 0, 0, 0.25], ["F", "4f", "1/3", "2/3", 0.5772]], "relaxed_in": "r²SCAN", "before_relaxation": {"source": "a calculated one from the Open Quantum Materials Database", "space_group": "P6_3/mmc", "cell": {"a": 3.885, "c": 6.873}, "sites": [["Y", "2c", "1/3", "2/3", 0.25], ["F", "2b", 0, 0, 0.25], ["F", "4f", "1/3", "2/3", 0.5776]]}}, "values": {"formation_energy_eV_per_atom": -4.419, "energy_above_hull_meV_per_atom": 67, "cohesive_energy_eV_per_atom": 6.11, "band_gap_eV": 8.23, "gap_is_direct": false, "least_direct_gap_eV": 8.35, "density_g_per_cm3": 5.25, "volume_Å3_per_atom": 11.54, "magnetic_order": "none", "dimensions_of_bonding": 3, "is_polar": false, "nearest_neighbours_Å": {"Y–F": 2.26}, "neighbours": {"Y": "11 F (3 at 2.26, 2 at 2.27 and 6 at 2.56 Å)", "F1": "3 Y at 2.26 Å", "F2": "4 Y (1 at 2.27 and 3 at 2.56 Å)"}, "shortest_distances_of_other_pairs_Å": {"Y–Y": 3.92}, "lowest_mixture_of_other_formulas": [{"formula": "Y4F15", "space_group": "R-3c", "share_of_atoms": 0.95, "formation_energy_eV_per_atom": -3.616, "structure_is_by_analogy": true}, {"formula": "Y", "share_of_atoms": 0.05}], "energy_above_that_mixture_meV_per_atom": -984}, "measured": ["Measured on YF3 (Pnma): cohesive energy 6.14 eV per atom (heats of formation).", "Measured on YF3 (Pnma): density 5.07 g/cm³.", "Measured on YF3 (orthorhombic YF3 type, Pnma): density 5.069 g/cm³ (X-ray density, X-ray diffraction).", "Measured on YF3 (Pnma): formation enthalpy -1718.4 kJ/mol, or -4.4525 eV/atom (298 K).", "Measured on YF3 (Pnma): formation enthalpy -1718 kJ/mol (at 298 K).", "Measured on YF3 (Pnma): formation enthalpy -1718.8 kJ/mol, or -4.4535 eV/atom (298 K).", "Measured on YF3 (Pnma): volume 11.95 Å³/atom (diffraction).", "Measured on YF3 (Pnma): volume 11.96 Å³/atom (diffraction)."], "notes_on_the_results": {"notes": ["In a separate calculation of its elastic constants at 0 K, a strain lowered the structure's energy, so it came out mechanically unstable. These values are for it undistorted.", "Through its 11 F, Y shares faces with 6 Y, and edges with 6 Y.", "The crystal lies 67 meV per atom above another structure of this formula, a measured one (COD 4124705) in space group Pnma. That structure has a formation energy of −4.486 eV per atom and 12.0 Å³ per atom, and is listed with 16 atoms in its primitive cell. On its own mesh of k-points, that structure's gap is 8.7 eV in r²SCAN.", "No moments survive from a start with parallel spins.", "The band gap is indirect, from K to Γ. The least direct gap lies at a point near k = (0.3, 0.3, 0). Here k is in the reciprocal axes of the conventional cell."]}, "run_times": {"relaxation_and_ground_state": ["The learned potential PET-MAD, first guess at the structure, which DFT may not use (8 atoms): 11 s on 4 vCPUs (AMD EPYC).", "r²SCAN single point, 2 runs (8 atoms): 7 s (144 k-points, spin-polarised) and 7 s (600 k-points) on 4 vCPUs (AMD EPYC).", "r²SCAN relaxation (8 atoms, 144 k-points, 5 steps): 9 s on 4 vCPUs (AMD EPYC).", "r²SCAN single point with band energies, 3 runs (8 atoms, 144 k-points): from 5 s (bands at 17 k-points) to 8 s (bands at 85 k-points) on 4 vCPUs (AMD EPYC), summing to 19 s.", "Together these used 3.5 vCPU-minutes."]}}